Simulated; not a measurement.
{"formula": "Cs2(OH)I", "space_group": "P2_1/m", "property": "band gap", "method": {"name": "HSE06, without phonons or spin–orbit coupling, but for the values that name the coupling", "program": "dft", "known_error": "In our tests on crystals other than halides to which it gave 4 to 6 eV, HSE06 missed 14 measured band gaps by 0.4 eV on average, nearly always too narrow, and 28 edges of absorption by as much, either way."}, "notes": ["The change that spin–orbit coupling makes to the gap is from HSE06 made self-consistent with it.", "Coordinates of k are in the reciprocal axes of the conventional cell."], "values": {"band_gap_eV": 4.68, "gap_type": "indirect", "valence_top_at": "zone-boundary point k = (0.5, 0, 0)", "conduction_bottom_at": "Γ", "least_direct_gap_eV": 4.72, "least_direct_gap_at": "Γ", "band_gap_with_spin_orbit_eV": 4.53, "gap_type_with_spin_orbit": "indirect, but nearly direct", "least_direct_gap_with_spin_orbit_eV": 4.55}, "structure": {"cell": {"a": 7.628, "b": 4.671, "c": 9.918, "beta": 109.32}, "sites": [["Cs", "2e", 0.1957, 0.25, 0.3688], ["Cs", "2e", 0.2094, 0.25, 0.9674], ["O", "2e", 0.8186, 0.25, 0.8353], ["H", "2e", 0.6844, 0.25, 0.7981], ["I", "2e", 0.6659, 0.25, 0.3018]], "relaxed_in": "r²SCAN+rVV10", "starting_structure": "a calculated one, made by putting other elements into a structure from the Materials Project or the Crystallography Open Database and relaxing it with the learned potential PET-OMat"}, "ground_state": {"method": "r²SCAN+rVV10", "program": "dft", "energy_above_hull_meV_per_atom": 22, "band_gap_eV": 3.95, "band_gap_with_spin_orbit_eV": 3.87, "magnetic_order": "none"}, "run_times": {"this_property": ["HSE06 single point with band energies, 2 runs (10 atoms): 5 s (12 k-points, bands at 1 k-point) and 7 s (18 k-points, bands at 6 k-points) on 16 vCPUs (AMD EPYC).", "HSE06+SOC single point with band energies (10 atoms, 12 k-points, bands at 1 k-point): 38 s on 16 vCPUs (Intel Xeon).", "Together these used 13 vCPU-minutes."]}}